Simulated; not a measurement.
{"series": "IrCl(CO)3* + Si* → Ir(CO)3* + SiCl*, on the clean faces of conductors", "what_changes": "the face", "about": "These values are gathered from the members' own records, and the series may have further members that aren't given here. A pair of members is compared in the methods that have both. The methods disagree on it if two put it in opposite orders, each by more than any stated margin, and it's otherwise too close to tell if one is within that margin. Signs are counted likewise. A percentage is null where the mean size is within the margin. Agreement between methods doesn't show that they're right.", "quantities": [{"quantity": "the reaction's energy, in eV", "methods_and_checks": ["Plane-wave PAW DFT. rev-vdW-DF2 made the structures and vibrations, from starts that learned potentials proposed, and r²SCAN+rVV10, optB88-vdW and RPBE are single points on those structures. optB88-vdW is close kin to rev-vdW-DF2, so their agreement shows little, and RPBE has no dispersion, so it binds large fragments too weakly. A star marks what is adsorbed. Each fragment is alone in its cell on a clean face, where a film that grows is crowded and rough. Energies are electronic, with no zero-point energy unless they say so. Against 9 binding energies of H, O and small molecules on Ru, Rh and Ir, derived from measurements, the mean absolute error was 0.33 eV (29% of the mean size) in rev-vdW-DF2, 0.49 (43%) in r²SCAN+rVV10, 0.33 (29%) in optB88-vdW and 0.29 (25%) in RPBE. In rev-vdW-DF2, all of them were too strong. RPBE's error is mostly that of NH₃ and two alkanes, which it binds too weakly or not at all. In rev-vdW-DF2, 7 differences between them of over 0.2 eV (0.61 on average) were 25% off, and 100% had the right sign. So rev-vdW-DF2 missed our pass mark (0.2 eV and 25%, with differences under 50% off and 85% right in sign). Trends between faces are barely tested. No measured case had a halogen, a precursor or a large ligand, or was on Mo or a compound. In all 26 whole reactions that were checked against tabulated enthalpies (of metal halides, carbonyls and RuO₄), all four methods put the way from the gaseous precursor to the film too far uphill, by a mean 1.6 to 1.9 eV a molecule (47% to 57% of the mean size). Their spread doesn't show this error, and how it's shared among the steps is unknown."], "members": [{"member": "Ir(111)", "rev-vdW-DF2": -0.69, "r²SCAN+rVV10": -0.66, "optB88-vdW": -0.72, "RPBE": -1.29}, {"member": "IrSi(011)", "rev-vdW-DF2": -0.69, "r²SCAN+rVV10": -0.8, "optB88-vdW": -0.51, "RPBE": -0.63}], "agreement": {"margin": 0.05, "all methods but RPBE": {"on_each_member's_sign": {"agree": 2, "disagree": 0}, "on_each_pair's_order": {"agree": 0, "disagree": 1}}, "all methods": {"on_each_member's_sign": {"agree": 2, "disagree": 0}, "on_each_pair's_order": {"agree": 0, "disagree": 1}}, "r²SCAN+rVV10 against rev-vdW-DF2": {"on_each_member's_sign": {"agree": 2, "disagree": 0}, "on_each_pair's_order": {"agree": 0, "disagree": 0, "too_close_to_tell": 1}, "mean_difference": -0.04, "mean_absolute_difference_as_percent_of_the_mean_size": 10.1, "mean_absolute_difference_in_changes_between_members_as_percent_of_their_mean_size": null}, "optB88-vdW against rev-vdW-DF2": {"on_each_member's_sign": {"agree": 2, "disagree": 0}, "on_each_pair's_order": {"agree": 0, "disagree": 0, "too_close_to_tell": 1}, "mean_difference": 0.075, "mean_absolute_difference_as_percent_of_the_mean_size": 15.2, "mean_absolute_difference_in_changes_between_members_as_percent_of_their_mean_size": null}, "RPBE against rev-vdW-DF2": {"on_each_member's_sign": {"agree": 2, "disagree": 0}, "on_each_pair's_order": {"agree": 0, "disagree": 0, "too_close_to_tell": 1}, "mean_difference": -0.27, "mean_absolute_difference_as_percent_of_the_mean_size": 47.8, "mean_absolute_difference_in_changes_between_members_as_percent_of_their_mean_size": null}}}, {"quantity": "the barrier, as the rise from the reactants to the highest of them, the top and the products, in eV", "methods_and_checks": ["Plane-wave PAW DFT. rev-vdW-DF2 made the structures and vibrations, from starts that learned potentials proposed, and r²SCAN+rVV10, optB88-vdW and RPBE are single points on those structures. optB88-vdW is close kin to rev-vdW-DF2, so their agreement shows little, and RPBE has no dispersion, so it binds large fragments too weakly. A star marks what is adsorbed. Each fragment is alone in its cell on a clean face, where a film that grows is crowded and rough. Energies are electronic, with no zero-point energy unless they say so. Against 15 barriers of small molecules on Ru, Rh, Ir and NiAl, derived from measurements (three are those of functionals that match molecular beams, one of them RPBE), the mean absolute error was 0.41 eV (46% of the mean size) in rev-vdW-DF2, 0.50 (55%) in r²SCAN+rVV10, 0.35 (39%) in optB88-vdW and 0.16 (18%) in RPBE. On average rev-vdW-DF2 put the 7 from the gas 0.56 eV (77%) too low, the 5 splittings on the surface 0.29 eV (31%) too low and the 3 recombinations 0.28 eV (22%) too high. In rev-vdW-DF2, 29 differences between them of over 0.2 eV (0.87 on average) were 58% off, and 86% had the right sign. So rev-vdW-DF2 missed our pass mark (0.2 eV and 25%, with differences under 50% off and 85% right in sign). RPBE met it. Trends between faces are barely tested. No measured case had a halogen, a precursor or a large ligand, or was on Mo or a silicide. In all 26 whole reactions that were checked against tabulated enthalpies (of metal halides, carbonyls and RuO₄), all four methods put the way from the gaseous precursor to the film too far uphill, by a mean 1.6 to 1.9 eV a molecule (47% to 57% of the mean size). Their spread doesn't show this error, and how it's shared among the steps is unknown."], "members": [{"member": "Ir(111)", "rev-vdW-DF2": 0.37, "r²SCAN+rVV10": 0.55, "optB88-vdW": 0.36, "RPBE": 0.34}, {"member": "IrSi(011)", "rev-vdW-DF2": 0.73, "r²SCAN+rVV10": 0.9, "optB88-vdW": 0.64, "RPBE": 0.82}], "agreement": {"margin": 0.05, "all methods but RPBE": {"on_each_member's_sign": {"agree": 2, "disagree": 0}, "on_each_pair's_order": {"agree": 1, "disagree": 0}}, "all methods": {"on_each_member's_sign": {"agree": 2, "disagree": 0}, "on_each_pair's_order": {"agree": 1, "disagree": 0}}, "r²SCAN+rVV10 against rev-vdW-DF2": {"on_each_member's_sign": {"agree": 2, "disagree": 0}, "on_each_pair's_order": {"agree": 1, "disagree": 0}, "mean_difference": 0.175, "mean_absolute_difference_as_percent_of_the_mean_size": 31.8, "mean_absolute_difference_in_changes_between_members_as_percent_of_their_mean_size": 2.8}, "optB88-vdW against rev-vdW-DF2": {"on_each_member's_sign": {"agree": 2, "disagree": 0}, "on_each_pair's_order": {"agree": 1, "disagree": 0}, "mean_difference": -0.05, "mean_absolute_difference_as_percent_of_the_mean_size": 9.1, "mean_absolute_difference_in_changes_between_members_as_percent_of_their_mean_size": 22.2}, "RPBE against rev-vdW-DF2": {"on_each_member's_sign": {"agree": 2, "disagree": 0}, "on_each_pair's_order": {"agree": 1, "disagree": 0}, "mean_difference": 0.03, "mean_absolute_difference_as_percent_of_the_mean_size": 10.9, "mean_absolute_difference_in_changes_between_members_as_percent_of_their_mean_size": 33.3}}}]}